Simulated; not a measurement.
{"formula": "WSeS", "space_group": "P-3m1", "property": "point defect", "of": {"defect": "Pm on W's site"}, "method": {"name": "r²SCAN+rVV10 supercell at one k-point, searched from several starting structures in PBEsol, corrected for its size, and set against HSE06's band edges, with the 4f electrons of Pm held in the core, as many as Pm³⁺ has", "program": "VASP 6.6.1, with our DFT code for the band edges and the permittivity, and pydefect 0.10.1 for the correction", "known_error": "This sort of defect wasn't checked systematically, but donors' levels deeper than 0.1 eV were 0.4 eV from measured ones on average, and anion vacancies' 0.6 eV; any level at which the 4f shell of Pm gains or loses an electron is missing, and so is any charge that needs one; formation energies were 0.5 eV off for Schottky and Frenkel pairs, nearly all in halides, and a like calculation of neutral oxygen vacancies was 0.8 eV off."}, "notes": ["Charges from +1 to −1 were calculated, in a supercell of 54 atoms whose images lie 9.7 Å apart. There, at one mean-value k-point, away from Γ, VASP relaxed ten defect structures with PBEsol, and then, with r²SCAN+rVV10, the best at each charge that the defect held. A relaxation stops, often at its first step in the second functional, once it is predicted to gain under 4 meV more in the first or 8 meV in the second, and that gain is counted. One that runs out of steps may have up to 50 meV left. The size correction (after Kumagai and Oba) uses a static permittivity of 5.9 to 14.1 by axis."], "caution": "Some of these results are doubtful; see the notes after them.", "values": {"host_band_gap_eV": 1.39, "stable_charges": [0, -1], "further_charges_may_be_stable": true, "transition_levels": [{"charges": "0/-1", "above_valence_band_eV": 0.32, "below_conduction_band_eV": 1.07}], "formation_energy_with_fermi_level_at_valence_band_top_eV": {"+1": 5.14, "0": 4.94, "-1": 5.26}, "formation_energy_with_fermi_level_in_mid_gap_eV": null, "growth_for_these_energies": {"favours_the_defect": "most", "chemical_potentials_from_elements_at_0_K_eV": {"Pm": -5.08, "W": -1.18}, "in_equilibrium_with": ["the phases into which the crystal would decompose, in its place", "solid WS₂ from the Materials Project", "solid PmSe₂ from the Materials Project"]}, "unpaired_electrons_outside_4f_shells": {"0": 1, "-1": 0}, "capture_of_a_carrier": {"charge_before": 0, "captures": "electron", "zero_phonon_line_eV": 1.07, "relaxation_energy_eV": 0.08, "mean_phonon_energy_meV": 20, "huang_rhys_factor": 3.9, "classical_barrier_to_nonradiative_capture_eV": 3.26, "emission_peak_if_radiative_eV": 1.0, "emission_width_at_300_K_eV": 0.15}}, "structure": {"cell": {"a": 3.234, "c": 12.83}, "sites": [["W", "2d", "1/3", "2/3", 0.2402], ["Se", "2d", "1/3", "2/3", 0.6274], ["S", "2d", "1/3", "2/3", 0.879]], "relaxed_in": "r²SCAN+rVV10", "starting_structure": "a calculated one from the Materials Project"}, "ground_state": {"method": "r²SCAN+rVV10", "program": "our DFT code", "energy_above_hull_meV_per_atom": 11, "magnetic_order": "none"}, "notes_on_the_results": {"notes": ["Aligned by the mean electrostatic potential, HSE06's valence-band top lies 0.21 eV below r²SCAN+rVV10's, and its conduction-band bottom 0.19 eV above r²SCAN+rVV10's, whose gap is 0.99 eV with the supercell's settings. These values leave out spin–orbit coupling, which narrows the ground state's gap by 0.05 eV. Unless it is said below, a deep level stays put while those edges move, so its depth changes by that edge's shift.", "No positive state was found to be stable in the gap (though the crossing (+1/0) lies only 0.20 eV inside the valence band).", "At a charge of −1, it has 3 S at 2.60 Å and 3 Se at 2.77 Å, where W had 3 S at 2.41 Å and 3 Se at 2.52 Å. At a charge of 0, with one unpaired electron and 54% of the atoms' spin on two W, it has 3 S at 2.60 Å and 3 Se at 2.79 Å, where W had 3 S at 2.41 Å and 3 Se at 2.52 Å, and lies 0.3 Å off the site.", "These energies put the crystal 11 meV per atom above its competing phases of other formulas, which is within the functional's error, so it is taken as level with them, which narrows the chemical potentials' range or fixes them.", "At a charge of 0 the defect can capture an electron from the conduction-band bottom, which frees 1.07 eV. The atoms then move, by 1.8 amu^½ Å in mass-weighted distance, and give 0.08 eV to phonons, so the emission peaks at 1.00 eV. By the forces that set off that motion, the phonons' mean energy is 20 meV, and so the Huang–Rhys factor is 3.9. That makes the band 0.09 eV wide at half its height in the cold, and 0.15 eV at 300 K. The two states' parabolas cross 3.3 eV up, which is the classical barrier to capture without light. Any error in HSE06's gap passes into these energies. Stiff modes rule the phonons' mean energy, so the Huang–Rhys factor is a lower bound. This isn't the light of a transition within Pm's own d or f shells, which wasn't calculated. In our tests in GaN, this method's emission peaks were 0.15 to 0.9 eV too low.", "The 4f electrons of Pm are held in the core, so any band edge, level or trapping that they would bring is left out. Not every starting structure settled in the search for a distortion that traps a hole at a charge of −1, so a lower state at a charge of 0 may have been missed.", "These numbers aren't settled, and are only for information. In mid-gap the formation energy came out at 4.56 eV.", "No charge more negative than −1 was calculated, though it may reach one, so a level may be missing, and the formation energy too high. This Pm has three valence electrons fewer than the W that it replaces, so the defect could take electrons as far as a charge of −3, and may well have further acceptor levels. Only the nearest neighbours are listed, so longer bonds may be left out.", "The remaining notes are on the crystal's structure and ground state.", "Only estimates put some other structures of this formula higher, so one may still be lower. They rest on stored DFT results in VASP's r²SCAN+rVV10, shifted by a fit to the scale of our DFT code's r²SCAN+rVV10. Only the shift depends on structures that a learned potential relaxed.", "At its size, the gap in r²SCAN+rVV10 is typically 20 to 40% too narrow, by our tests, and can be under half the real one."]}, "run_times": {"this_property": ["Our DFT code, r²SCAN single point, 2 runs (6 atoms): 6 s (98 k-points) and 8 s (432 k-points) on 4 vCPUs (AMD EPYC).", "Our DFT code, r²SCAN single point with band energies, 4 runs (6 atoms): from 5 s (225 k-points, bands at 4 k-points) to 11 s (98 k-points, bands at 96 k-points) on 4 vCPUs (AMD EPYC), summing to 30 s.", "Our DFT code, HSE06 single point with band energies (6 atoms, 225 k-points, bands at 4 k-points): 71 s on 16 vCPUs (Intel Xeon).", "Our DFT code, r²SCAN DFPT Γ-point phonons, permittivity and Born charges with their ground state (6 atoms, 225 k-points, further k-points of its own for the field's response): 32 s on 4 vCPUs (AMD EPYC 9R45).", "pydefect, finite-size charge corrections, 11 runs: 2 to 3 s each on 4 vCPUs, summing to 26 s.", "Its runs, timed or not, include those on the perfect crystal, and any on an element, but not those behind its hull of competing phases."]}}